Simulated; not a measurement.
{"formula": "Sr2CuAu3Sn4", "space_group": "P-4m2", "property": "electric field gradients and quadrupole couplings", "method": {"name": "r²SCAN", "program": "dft", "known_error": "These runs use's own PAW data, which differ from the ground state's."}, "notes": ["The gradients are for atoms at rest. Vzz is the tensor's principal value of largest size. A coupling is the size of eQVzz/h, for the isotope's tabulated quadrupole moment Q (Stone, IAEA, INDC(NDS)-0833, 2021). A site's number counts its element's sites in the structure's order.", "Spin–orbit coupling is left out, which can move the gradients at and beside Au and Sn. In our tests it moved some heavy elements' by next to nothing, and Bi's in Bi₂Se₃ by over half.", "The remaining notes are on the crystal's structure and ground state.", "r²SCAN puts grey tin, the reference for Sn, about 0.1 eV per atom too far below white tin, the metal (against the real difference in Mehl et al., arXiv:2010.07168). So a metal's formation energy can be about 0.1 eV too high for each Sn atom, as our fit to measured intermetallics also finds, with a wide scatter. That changes its energy above the hull only where elemental Sn is a competing phase."], "caution": "Some of these results are doubtful; see the notes after them.", "values": {"sites": {"Sr": {"Vzz_1e21_V_per_m2": 2.12, "asymmetry": 0.01, "isotope": "87Sr", "quadrupole_coupling_size_MHz": 15.6, "highest_NQR_line_MHz": 2.6}, "Cu": {"Vzz_1e21_V_per_m2": -1.05, "asymmetry": 0.0, "isotope": "63Cu", "quadrupole_coupling_size_MHz": 5.58, "highest_NQR_line_MHz": 2.79}, "Au1": {"Vzz_1e21_V_per_m2": -3.72, "asymmetry": 0.0, "Vzz_axis": "along c", "isotope": "197Au", "quadrupole_coupling_size_MHz": 49.2, "highest_NQR_line_MHz": 24.6}, "Au2": {"Vzz_1e21_V_per_m2": -7.22, "asymmetry": 0.1, "Vzz_axis": "along c (towards a neighbouring Sn)", "isotope": "197Au", "quadrupole_coupling_size_MHz": 95.5, "highest_NQR_line_MHz": 47.8}, "Sn1": {"Vzz_1e21_V_per_m2": -11.1, "asymmetry": 0.0}, "Sn2": {"Vzz_1e21_V_per_m2": -11.7, "asymmetry": 0.0}, "Sn3": {"Vzz_1e21_V_per_m2": -2.94, "asymmetry": 0.87}}}, "structure": {"cell": {"a": 4.635, "c": 11.397}, "sites": [["Sr", "2g", 0, 0.5, 0.2379], ["Cu", "1a", 0, 0, 0], ["Au", "1b", 0.5, 0.5, 0], ["Au", "2g", 0, 0.5, 0.642], ["Sn", "1c", 0.5, 0.5, 0.5], ["Sn", "1d", 0, 0, 0.5], ["Sn", "2g", 0, 0.5, 0.8779]], "relaxed_in": "r²SCAN", "starting_structure": "a calculated one from the Alexandria database"}, "ground_state": {"method": "r²SCAN", "program": "dft", "energy_above_hull_meV_per_atom": 12, "magnetic_order": "none"}, "notes_on_the_results": {"notes": ["At Au2, a coarser mesh of k-points changes the gradient by 7%.", "By Löwdin's projections in the DFT code, Au1's d orbitals hold 9.64 electrons, and dxy + dx²−y² − (dxz + dyz)/2 − dz² is +0.01, with z along the axis of Vzz; Au2's d orbitals hold 9.63 electrons, and dxy + dx²−y² − (dxz + dyz)/2 − dz² is +0.01, with z along the axis of Vzz. These counts move charge from anions to cations, so they compare only between sites with like neighbours, and to about 0.03 electron. A positive imbalance makes Vzz more positive, but uneven p orbitals, which aren't counted, often outweigh it.", "The gradient at Au1 and Au2 is less sure than the known error says. Those of linear gold(I) were 11 to 38% too small, and those of square-planar gold(III) up to 1.9 mm/s off, most of all where the measured one is near zero.", "At Sr, Cu, Sn1, Sn2 and Sn3, a coarser mesh of k-points may change the gradient by up to a quarter, or by 0.04 × 10²¹ V/m² where it is small.", "Where the asymmetry is near 1, Vzz's sign and axis say little."]}, "run_times": {"this_property": ["r²SCAN single point with electric field gradients (10 atoms, 1,620 k-points): 3.8 min on 4 vCPUs (Intel Xeon).", "r²SCAN single point with electric field gradients on a coarser k-mesh as a check (10 atoms, 768 k-points): 1.9 min on 4 vCPUs (Intel Xeon).", "r²SCAN single point (10 atoms, 384 k-points): 40 s on 4 vCPUs (AMD EPYC).", "Together these used 25 vCPU-minutes."]}}